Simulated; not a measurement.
{"formula": "Rb3PmSm2S6", "space_group": "C2/m", "property": "electric field gradients and quadrupole couplings", "method": {"name": "r²SCAN+rVV10", "program": "our DFT code", "known_error": "In our tests on 74 crystals, 83 quadrupole couplings of various elements lay typically 10% from the measured ones, and within 25% four times in five, though small ones can be far off."}, "notes": ["The gradients are for atoms at rest. Vzz is the tensor's principal value of largest size. A coupling is the size of eQVzz/h, for the isotope's tabulated quadrupole moment Q (Stone, IAEA, INDC(NDS)-0833, 2021). A site's number counts its element's sites in the structure's order.", "Any hyperfine field from the 4f moments of Pm and Sm is left out.", "The remaining notes are on the crystal's structure and ground state.", "Pm and Sm are calculated as trivalent, with their 4f electrons held in the core, so those moments and levels are left out. Their PAW files are pslibrary's, regenerated with an added f projector that was set by agreement with VASP.", "Sm's empty 4f level may really lie below the conduction band, and narrow the gap.", "The gap in r²SCAN+rVV10 is usually too narrow, unless a real 4f level lies inside it."], "values": {"sites": {"Rb1": {"Vzz_1e21_V_per_m2": -5.87, "asymmetry": 0.0, "Vzz_axis": "at 45° to its shortest bond (to S)", "isotope": "87Rb", "quadrupole_coupling_size_MHz": 19.0, "highest_NQR_line_MHz": 9.48}, "Rb2": {"Vzz_1e21_V_per_m2": -5.87, "asymmetry": 0.0, "Vzz_axis": "at 46° to its shortest bond (to S)", "isotope": "87Rb", "quadrupole_coupling_size_MHz": 19.0, "highest_NQR_line_MHz": 9.48}, "Pm": {"Vzz_1e21_V_per_m2": null}, "Sm": {"Vzz_1e21_V_per_m2": null}, "S1": {"Vzz_1e21_V_per_m2": -0.078, "asymmetry": 0.27, "isotope": "33S", "quadrupole_coupling_size_MHz": 0.131, "highest_NQR_line_MHz": 0.067}, "S2": {"Vzz_1e21_V_per_m2": -0.083, "asymmetry": 0.2, "isotope": "33S", "quadrupole_coupling_size_MHz": 0.139, "highest_NQR_line_MHz": 0.07}}}, "structure": {"cell": {"a": 7.174, "b": 12.426, "c": 7.991, "beta": 107.42}, "sites": [["Rb", "2a", 0, 0, 0], ["Rb", "4g", 0, 0.3336, 0], ["Pm", "2d", 0, 0.5, 0.5], ["Sm", "4h", 0, 0.1666, 0.5], ["S", "4i", 0.2311, 0, 0.6981], ["S", "8j", 0.2335, 0.3326, 0.698]], "relaxed_in": "r²SCAN+rVV10", "starting_structure": "a calculated one from the Alexandria database"}, "ground_state": {"method": "r²SCAN+rVV10", "program": "our DFT code", "energy_above_hull_meV_per_atom": 0, "magnetic_order_without_4f_moments": "none"}, "repeats": [{"of": "a calculation of field gradients", "report": ["Where the record gives no value, any figure that this repeat has for it isn't a value either.", "Electric field gradients at Rb, by VASP in r²SCAN+rVV10, for the crystal at rest. Vzz is the tensor's principal value of largest size, in 10²¹ V/m², and η its asymmetry. C_Q is the size of eQVzz/h, for ⁸⁷Rb, which has spin 3/2 and Q = +133.5 mb. Every atom is held where it was in our DFT code's calculation of the field gradients.", "Rb1: Vzz = −6.05 at 45° to its shortest bond (to S) and η = 0.00, so ⁸⁷Rb has C_Q = 19.5 MHz and its NQR line at 9.77 MHz.", "Rb2: Vzz = −6.05 at 46° to its shortest bond (to S) and η = 0.00, so ⁸⁷Rb has C_Q = 19.5 MHz and its NQR line at 9.76 MHz.", "Of these sites Rb1 counts, since its gradient is the largest.", "Vzz at other sites: Pm +4.53, Sm +4.19, S1 −0.07, S2 −0.07. Vzz at Pm and Sm is unsure, since the 4f electrons are frozen as a round shell, which leaves out their own gradient.", "In our tests in r²SCAN, gradients of over 10²¹ V/m² differed between the two codes by 2.5% in the median, and by 14% or more at one site in ten.", "The f projector that our DFT code uses for Pm and Sm was set by agreement with VASP, so the two codes aren't wholly independent here.", "The number of sites follows from the structure, which the repeat holds, so it isn't checked."]}], "notes_on_the_results": {"notes": ["In 10²¹ V/m², Vzz comes out as +4.73 (asymmetry 0.01) at Pm and +4.38 (asymmetry 0.00) at Sm. That isn't given as a value, since the 4f electrons are frozen as a round shell, which leaves out their own gradient."]}, "run_times": {"this_property": ["Our DFT code, r²SCAN+rVV10 single point with electric field gradients (12 atoms, 108 k-points): 10 s on 16 vCPUs (Intel Xeon)."]}}